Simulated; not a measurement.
{"property": "formation energy and charge levels of a defect in a 2D semiconductor or insulator", "host": "monolayer WSe₂ (2H)", "formula": "WSe2", "defect": "Ru on a site of W beside a vacancy on a site of Se", "symbol": "Ru_W–v_Se", "series": ["Atoms on a site of W, beside a vacancy on a site of Se, in monolayer WSe₂, with what is put in changing", "Monolayers with Ru on the site of a cation beside a vacancy on the site of an anion, with the host changing"], "method": "Plane-wave PAW DFT in our DFT code, on a free-standing monolayer that repeats only in its plane, with no symmetry and no vibrations. r²SCAN+rVV10 made 77 rough relaxations in a cell of 48 sites at one k-point, from different sites, remade bonds, random moves and net spins, and from the lowest neutral shapes among 120 relaxations in the learned potential PET-MAD and in another. r²SCAN+rVV10 relaxed the lowest few at each charge in the main cell of 108 sites at Γ, and HSE06, which has no dispersion here, relaxed the lowest few of those, and each charge's shape at the next. r²SCAN+rVV10 also tried HSE06's lowest. rev-vdW-DF2 relaxed only r²SCAN+rVV10's lowest, or failing that HSE06's. Each of these three functionals has its own lattice, which is held. Forces were brought under 0.025 eV/Å. The charges from −2 to +2 were tried. The screened hybrid is a single point on HSE06's structure. It is r²SCAN with a share of exact exchange that follows the sheet's calculated screening, from 6% at short range to 100% at long range. Spin–orbit coupling is only in the values that name it, which are single points with any moment along the normal. Each listed charge's lowest state in the main cell was tested by our DFT code's search for lower electronic states. A charged cell is corrected to a lone defect by our own form of the dielectric-slab correction (after Komsa and others, Phys. Rev. X 4, 031044), with r²SCAN+rVV10's static polarisabilities and the far atoms' potentials.", "lab_check_and_known_error": "This kind missed its lab check for levels, sites and ionisation energies, and passed it for the type of doping. The levels were measured by tunnelling in Mo and W dichalcogenides on substrates, while these sheets are free, and are themselves uncertain by 0.1 to 0.35 eV. With spin–orbit shifts added, HSE06's one-electron levels missed 21 measured depths by 0.30 eV on average (14% of the gap, against a mark of 10%), mostly by being shallower, and ordered 87% of clearly different pairs rightly. Its charge transition levels missed 12 by 0.29 eV (15%), the screened hybrid's by 0.27 (14%), and both ordered only 55% rightly. HSE06 had the measured type of doping in 24 of 26 cases, and the site, shape or spin in 10 of 14, some of them measured on thicker crystals, and two hosts' ionisation energies missed by 3% on average. Before doubtful measurements were set aside those were 25 of 29, 10 of 15 and, for three hosts, 6%. No formation energy was checked against a measurement. In r²SCAN+rVV10, and mostly in Mo and W dichalcogenides, a cell about twice as large moved formation energies and levels by 0.02 eV on average (under 1% of the mean energy or gap), though a shallow carrier's can move by 0.2. In that functional VASP repeated 49 formation energies to 0.02 eV on average (0.7% of their mean size), and 99 levels to under 0.01 eV (0.3% of the gap). In 59 cases from across this kind, a search with three times the starts found an HSE06 state that was over 0.1 eV lower (4% of a typical gap) at 10 of 195 charges, by up to 0.85 eV, though at none in a Mo or W dichalcogenide.", "definitions": "A defect counts as named while its guests stay near their sites and no other atom leaves its own by most of a bond. Other defects of the same atoms, such as swaps, weren't searched in full. Charge transition levels are thermodynamic, between the lowest shapes and spins found at each charge, and include the weakly screened energy of charging a sheet in vacuum. Of the band gaps, only the screened hybrid's and G₀W₀'s have that energy too, so a level just beyond another method's edge (a negative depth) can be inside a free sheet's gap. The screened hybrid's depths can be a few tenths of an eV too large, as its gap is mostly wider than G₀W₀'s and lacks spin–orbit coupling. A substrate or a dielectric would narrow the gap, and make donors and acceptors shallower. A carrier spreads over the cell if its mean weight on the outer half of the atoms is over 60% of that on all. A charge that is only such a carrier isn't counted, and a method that doesn't hold a charge has no value for its levels. A defect that is positive at mid-gap acts as a donor, and one that is negative as an acceptor, while a neutral one may still be a deep trap. There two charges are given where a level lies within 0.1 eV, and a neutral defect's spread carrier counts as given up. The screening length is 2π times the in-plane polarisability. One-electron levels are Kohn–Sham eigenvalues above that method's valence band, aligned by the far atoms with no charge correction. They're among the ten bands on either side of the last filled one, less those that spread over the cell. Without spin or spin–orbit coupling each holds two electrons. HSE06's solid reservoirs have r²SCAN+rVV10's cells, which are scaled to its own minimum unless they hold layers, chains or molecules. In a limit that is rich in one of the host's elements, the monolayer sets the other's, and no further compound is considered. A method in which the monolayer is unstable against its elements has no such limits. Heights count from the bent sheet, and nearest atoms are in Å from the defect's middle, with z along the normal. Moments are Hirshfeld's. A small v is a vacancy.", "notes": ["HSE06 suits metals poorly, so its formation energies that rest on metallic Ru are less sure, though the levels don't rest on that. In HSE06, r²SCAN+rVV10 and rev-vdW-DF2 that metal has a cohesion of about 5.3, 6.7 and 7.2 eV an atom.", "In HSE06 the level to the charge +2 lies well inside the valence band, and isn't listed.", "In HSE06 the level to the charge -2 lies well inside the conduction band, and isn't listed."], "host_values": {"lattice_constants_Å": {"HSE06": [3.287], "r²SCAN+rVV10": [3.299], "rev-vdW-DF2": [3.304]}, "bonds_in_HSE06_Å": {"W–Se": [2.52]}, "band_gap_eV": {"HSE06": 2.08, "screened hybrid": 2.58, "r²SCAN+rVV10": 1.7, "rev-vdW-DF2": 1.6, "r²SCAN+rVV10 with spin–orbit coupling": 1.41, "G₀W₀ from r²SCAN, on HSE06's structure": 2.35}, "valence_band_from_the_vacuum_eV": {"HSE06": -5.47, "screened hybrid": -5.77, "r²SCAN+rVV10": -5.34, "rev-vdW-DF2": -5.31, "r²SCAN+rVV10 with spin–orbit coupling": -5.09}, "static_screening_length_in_r²SCAN+rVV10_Å": 44.1, "formation_energy_eV_per_formula_unit": {"HSE06": -1.94, "r²SCAN+rVV10": -1.62, "rev-vdW-DF2": -1.48}}, "formation_energy_when_neutral_eV": {"from hcp Ru, bcc W and solid Se (P3_121)": {"HSE06": 3.47, "r²SCAN+rVV10": 3.64, "rev-vdW-DF2": 3.46}, "on the two limits": "They are lower bounds, since a guest's own compounds with the host's elements may form first, which can raise them by several eV.", "W-rich, with Ru from hcp Ru": {"HSE06": 2.5, "r²SCAN+rVV10": 2.83, "rev-vdW-DF2": 2.72}, "Se-rich, with Ru from hcp Ru": {"HSE06": 1.53, "r²SCAN+rVV10": 2.02, "rev-vdW-DF2": 1.98}}, "energy_to_part_it_into_its_two_neutral_defects_eV": {"HSE06": 1.27, "r²SCAN+rVV10": 1.27, "rev-vdW-DF2": 1.2}, "charge_with_the_Fermi_level_at_mid_gap": {"HSE06": "0", "screened hybrid": "0", "r²SCAN+rVV10": "0", "rev-vdW-DF2": "0"}, "charges_stable_within_the_gap": {"HSE06": [1, 0, -1], "screened hybrid": [1, 0, -1]}, "charge_transition_levels": [{"transition": "(+1/0)", "from_the_vacuum_eV": {"HSE06": -5.3, "screened hybrid": -5.28, "r²SCAN+rVV10": -5.27, "rev-vdW-DF2": -5.32, "r²SCAN+rVV10 with spin–orbit coupling": -5.25}, "above_the_valence_band_eV": {"HSE06": 0.17, "screened hybrid": 0.49, "r²SCAN+rVV10": 0.07, "rev-vdW-DF2": 0.0, "r²SCAN+rVV10 with spin–orbit coupling": -0.16}, "below_the_conduction_band_eV": {"HSE06": 1.9, "screened hybrid": 2.09, "r²SCAN+rVV10": 1.63, "rev-vdW-DF2": 1.6, "r²SCAN+rVV10 with spin–orbit coupling": 1.57}}, {"transition": "(0/-1)", "from_the_vacuum_eV": {"HSE06": -3.81, "screened hybrid": -3.82, "r²SCAN+rVV10": -3.82, "rev-vdW-DF2": -3.83, "r²SCAN+rVV10 with spin–orbit coupling": -3.81}, "above_the_valence_band_eV": {"HSE06": 1.66, "screened hybrid": 1.95, "r²SCAN+rVV10": 1.52, "rev-vdW-DF2": 1.49, "r²SCAN+rVV10 with spin–orbit coupling": 1.28}, "below_the_conduction_band_eV": {"HSE06": 0.41, "screened hybrid": 0.63, "r²SCAN+rVV10": 0.18, "rev-vdW-DF2": 0.11, "r²SCAN+rVV10 with spin–orbit coupling": 0.14}}], "agreement_of_the_methods": "HSE06, r²SCAN+rVV10 and rev-vdW-DF2 agree on the sign of the formation energy from the elements, and span 0.18 eV, or 5% of the largest. HSE06, screened hybrid, r²SCAN+rVV10 and rev-vdW-DF2 agree on its charge at mid-gap. From the vacuum, the 4 functionals' (+1/0) levels span 0.05 eV, or 2% of HSE06's gap. From the vacuum, the 4 functionals' (0/-1) levels span 0.02 eV, or 1% of HSE06's gap.", "states": [{"charge": 1, "method": "HSE06", "net_spin_μB": 1, "structure": "One Ru lies 0.13 Å along the normal from a site of W, with 5 Se at 2.44 (×3) and 2.48 (×2) Å and 6 W at 3.24 (×2), 3.26 (×3) and 3.28 Å. A site of Se is empty, and around it W–W is 3.10 Å, against 3.29 Å in the perfect sheet. The two sites are 2.52 Å apart.", "largest_moments_μB": ["W 0.33", "W 0.33", "Ru 0.18"], "Bader_charges_e": ["Ru +0.14"], "one_electron_levels_in_the_gap_eV": {"HSE06": ["1.14: up, empty, 55% on W, 33% on Se, 12% on Ru", "1.71: up, empty, 56% on W, 26% on Se, 18% on Ru", "1.94: up, empty, 44% on W, 38% on Se, 19% on Ru", "0.82: down, empty, 60% on W, 25% on Se, 15% on Ru", "1.51: down, empty, 50% on W, 36% on Se, 15% on Ru", "1.77: down, empty, 57% on W, 25% on Se, 18% on Ru", "2.01: down, empty, 43% on W, 39% on Se, 18% on Ru"], "r²SCAN+rVV10 with spin–orbit coupling": ["0.26: empty", "0.60: empty", "0.85: empty", "1.04: empty", "1.10: empty", "1.23: empty", "1.29: empty"]}, "charge_correction_eV": 0.73, "nearest_atoms": ["Ru 0.00 -0.97 -0.20", "Se 1.56 -1.78 1.54", "Se -1.56 -1.78 1.54", "Se 0.00 0.91 -1.76", "Se 1.66 -1.89 -1.74", "Se -1.65 -1.89 -1.75", "W -1.55 1.92 -0.11", "W 1.55 1.92 -0.11", "Se -3.17 0.97 1.59", "Se 3.17 0.97 1.59", "Se -1.59 3.74 1.61", "Se 1.59 3.74 1.61", "W 1.64 -3.75 -0.05", "W -1.64 -3.75 -0.05", "W -3.26 -0.93 -0.06", "W 3.26 -0.93 -0.06"]}, {"charge": 0, "method": "HSE06", "net_spin_μB": 0, "structure": "One Ru lies 0.17 Å along the normal and 0.10 Å sideways from a site of W, with 5 Se at 2.43 (×2), 2.45 and 2.47 (×2) Å and 6 W at 3.19 (×2), 3.28 (×2) and 3.31 (×2) Å. A site of Se is empty, and around it W–W is 2.95 Å, against 3.29 Å in the perfect sheet. The two sites are 2.52 Å apart.", "Bader_charges_e": ["Ru +0.17"], "one_electron_levels_in_the_gap_eV": {"HSE06": ["0.21: filled, 59% on W, 28% on Se, 13% on Ru", "1.59: empty, 50% on W, 34% on Se, 16% on Ru", "1.90: empty, 66% on W, 22% on Se, 12% on Ru"], "r²SCAN+rVV10 with spin–orbit coupling": ["0.09 (×2): filled", "0.99 (×2): empty", "1.25 (×2): empty", "1.38 (×2): empty"]}, "nearest_atoms": ["Ru 0.00 -1.00 -0.25", "Se 1.56 -1.75 1.52", "Se -1.56 -1.75 1.52", "Se 1.68 -1.87 -1.77", "Se -1.68 -1.87 -1.77", "Se 0.00 0.90 -1.80", "W -1.48 1.97 -0.12", "W 1.48 1.97 -0.13", "Se 3.13 1.02 1.57", "Se -3.13 1.02 1.57", "Se -1.56 3.78 1.61", "Se 1.56 3.78 1.61", "W 1.65 -3.72 -0.07", "W -1.65 -3.72 -0.07", "W 3.27 -0.90 -0.07", "W -3.27 -0.90 -0.07"], "next_states_found": [{"higher_by_eV": {"HSE06": 0.37}, "net_spin_μB": 2, "structure": "One Ru lies 0.13 Å along the normal and 0.07 Å sideways from a site of W, with 5 Se at 2.44 (×3) and 2.47 (×2) Å and 6 W at 3.20 (×2), 3.29 (×2) and 3.33 (×2) Å. A site of Se is empty, and around it W–W is 3.23 Å, against 3.29 Å in the perfect sheet. The two sites are 2.52 Å apart."}]}, {"charge": -1, "method": "HSE06", "net_spin_μB": 1, "structure": "One Ru lies 0.15 Å along the normal and 0.22 Å sideways from a site of W, with 5 Se at 2.41, 2.45 (×2), 2.46 and 2.50 Å and 6 W at 3.07, 3.17 (×2), 3.33, 3.46 and 3.48 Å. A site of Se is empty, and around it W–W is 3.08 Å, against 3.29 Å in the perfect sheet. The two sites are 2.52 Å apart.", "largest_moments_μB": ["W 0.47", "Ru 0.30", "W 0.13", "Se 0.06"], "Bader_charges_e": ["Ru +0.19"], "one_electron_levels_in_the_gap_eV": {"HSE06": ["0.27: up, filled, 58% on W, 28% on Se, 14% on Ru", "1.00: up, filled, 51% on W, 35% on Se, 14% on Ru", "0.52: down, filled, 60% on W, 27% on Se, 13% on Ru", "1.90: down, empty, 53% on W, 33% on Se, 15% on Ru"], "r²SCAN+rVV10 with spin–orbit coupling": ["0.21: filled", "0.39: filled", "0.84: filled", "1.25: empty"]}, "charge_correction_eV": 0.75, "nearest_atoms": ["Ru -0.07 -1.04 -0.23", "Se 1.63 -1.65 1.50", "Se -1.68 -1.88 -1.81", "Se -1.56 -1.75 1.56", "Se 1.73 -1.78 -1.73", "Se 0.08 0.90 -1.74", "W -1.44 2.00 -0.14", "W 1.64 1.97 -0.14", "W -1.61 -3.69 -0.06", "Se -3.07 1.04 1.56", "W -3.22 -0.88 -0.08", "W 1.71 -3.66 -0.05", "Se -1.50 3.80 1.61", "Se 1.65 3.80 1.60", "Se 3.26 1.07 1.59", "W 3.40 -0.80 -0.07", "Se 0.07 -4.65 -1.69"]}], "lowest_neutral_shapes_of_the_search": [{"method": "r²SCAN+rVV10, roughly, in the small cell", "above_the_lowest_eV": 0.0, "net_spin_μB": 0, "structure": "One Ru lies 0.15 Å along the normal and 0.11 Å sideways from a site of W, with 5 Se at 2.44 (×2), 2.46 and 2.48 (×2) Å and 6 W at 3.19 (×2), 3.29 (×2) and 3.35 (×2) Å. A site of Se is empty, and around it W–W is 2.98 Å, against 3.30 Å in the perfect sheet. The two sites are 2.53 Å apart."}, {"method": "r²SCAN+rVV10, roughly, in the small cell", "above_the_lowest_eV": 0.37, "net_spin_μB": 2, "structure": "One Ru lies 0.12 Å along the normal and 0.08 Å sideways from a site of W, with 5 Se at 2.46 (×3) and 2.49 (×2) Å and 6 W at 3.21 (×2), 3.31 (×2) and 3.35 (×2) Å. A site of Se is empty, and around it W–W is 3.24 Å, against 3.30 Å in the perfect sheet. The two sites are 2.52 Å apart."}, {"method": "r²SCAN+rVV10, roughly, in the small cell", "above_the_lowest_eV": 1.76, "net_spin_μB": 0, "structure": "One Se lies 1.40 Å from the sheet's middle plane, in a hollow, with 1 Ru at 2.43 Å, 2 W at 2.63 and 2.66 Å and 1 Se at 2.81 Å. One Ru lies 0.22 Å along the normal and 0.48 Å sideways from a site of W, with 5 Se at 2.38, 2.40, 2.43 and 2.50 (×2) Å and 4 W at 2.91, 2.94, 3.18 and 3.30 Å. A site of Se is empty, and around it W–W is 3.35 Å, against 3.30 Å in the perfect sheet. A site of Se is empty, and around it W–W is 3.32 Å, against 3.30 Å in the perfect sheet."}], "run_times": ["r²SCAN+rVV10 single point in our DFT code (48 atoms): 18 s on 4 vCPUs (AMD EPYC).", "r²SCAN+rVV10 rough relaxations of the search, up to eight in turn, in our DFT code, 18 runs (47 atoms): 53 to 2,177 s each on 4 vCPUs (AMD EPYC, Intel Xeon).", "relaxations with a learned potential, and not DFT (47 atoms): 7 s on one shared H100.", "relaxations with the learned potential PET-MAD, and not DFT (47 atoms): 107 s on 16 vCPUs (Intel Xeon).", "r²SCAN+rVV10 single point in our DFT code, 7 runs (107 to 108 atoms): 36 to 516 s each on 16 vCPUs (AMD EPYC, Intel Xeon).", "r²SCAN+rVV10 relaxation in our DFT code, 8 runs (107 atoms): 161 to 818 s each on 16 vCPUs (AMD EPYC, Intel Xeon).", "HSE06 single point in our DFT code (108 atoms): 14 s on one H200.", "HSE06 relaxation in our DFT code, 12 runs (107 atoms): 14 to 45 s each on one H100.", "HSE06 search for a lower electronic state in our DFT code, 5 runs (107 atoms): 52 to 159 s each on one H100.", "r²SCAN+rVV10 search for a lower electronic state in our DFT code, 5 runs (107 atoms): 233 to 587 s each on 16 vCPUs (AMD EPYC, Intel Xeon).", "screened hybrid single point in our DFT code (108 atoms): 24 s on one H100.", "screened hybrid single point with a search for a lower electronic state in our DFT code, 5 runs (107 atoms): 45 to 120 s each on one H100.", "rev-vdW-DF2 single point in our DFT code (108 atoms): 27 s on 16 vCPUs (AMD EPYC).", "rev-vdW-DF2 relaxation with a search for a lower electronic state in our DFT code, 5 runs (107 atoms): 54 to 924 s each on 16 vCPUs (AMD EPYC, Intel Xeon).", "r²SCAN+rVV10 spin–orbit single point in our DFT code (108 atoms): 14 s on one H100.", "r²SCAN+rVV10 spin–orbit single point with a search for a lower electronic state in our DFT code, 5 runs (107 atoms): 21 to 66 s each on one H100."]}